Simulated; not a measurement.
{"formula": "CaAlSiO4F", "space_group": "C2/c", "property": "electric field gradients and quadrupole couplings", "method": {"name": "r²SCAN", "program": "dft", "known_error": "In our tests on 74 crystals, 83 quadrupole couplings of various elements lay typically 10% from the measured ones, and within 25% four times in five, though small ones can be far off."}, "notes": ["The gradients are for atoms at rest. Vzz is the tensor's principal value of largest size. A coupling is the size of eQVzz/h, for the isotope's tabulated quadrupole moment Q (Stone, IAEA, INDC(NDS)-0833, 2021). A site's number counts its element's sites in the structure's order.", "The remaining notes are on the crystal's structure and ground state.", "The gap in r²SCAN is typically 20 to 30% too narrow, by our tests."], "values": {"sites": {"Ca": {"Vzz_1e21_V_per_m2": 5.39, "asymmetry": 0.08, "isotope": "43Ca", "quadrupole_coupling_size_MHz": 5.32, "highest_NQR_line_MHz": 1.14}, "Al": {"Vzz_1e21_V_per_m2": 2.26, "asymmetry": 0.45, "Vzz_axis": "towards a neighbouring F", "isotope": "27Al", "quadrupole_coupling_size_MHz": 8.01, "highest_NQR_line_MHz": 2.32}, "Si": {"Vzz_1e21_V_per_m2": -0.73, "asymmetry": 0.67}, "O1": {"Vzz_1e21_V_per_m2": 5.77, "asymmetry": 0.25, "isotope": "17O", "quadrupole_coupling_size_MHz": 3.57, "highest_NQR_line_MHz": 1.06}, "O2": {"Vzz_1e21_V_per_m2": 6.31, "asymmetry": 0.27, "isotope": "17O", "quadrupole_coupling_size_MHz": 3.91, "highest_NQR_line_MHz": 1.16}, "F": {"Vzz_1e21_V_per_m2": 8.73, "asymmetry": 0.58}}}, "structure": {"cell": {"a": 6.445, "b": 8.502, "c": 6.922, "beta": 114.81}, "sites": [["Ca", "4e", 0, 0.3357, 0.25], ["Al", "4a", 0, 0, 0], ["Si", "4e", 0, 0.6855, 0.25], ["O", "8f", 0.0981, 0.2054, 0.6113], ["O", "8f", 0.1959, 0.4345, 0.9076], ["F", "4e", 0, 0.0677, 0.25]], "relaxed_in": "r²SCAN", "starting_structure": "a measured one from the Crystallography Open Database"}, "ground_state": {"method": "r²SCAN", "program": "dft", "energy_above_hull_meV_per_atom": 0, "magnetic_order": "none"}, "notes_on_the_results": {"notes": ["By Löwdin's projections, Al's p orbital along the axis of Vzz holds 0.36 electrons, and the two across it 0.43 each on average. These counts move charge from anions to cations, so they compare only between sites with like neighbours, and to about 0.03 electron. So small an imbalance says little about the gradient."]}, "run_times": {"this_property": ["r²SCAN single point with electric field gradients (16 atoms, 245 k-points): 3 s on 16 vCPUs (AMD EPYC).", "r²SCAN single point (16 atoms, 245 k-points): 10 s on 16 vCPUs (AMD EPYC).", "Together these used 3.5 vCPU-minutes."]}}